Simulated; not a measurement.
{"formula": "Zn2GeSiN4", "space_group": "P2_1", "property": "quasiparticle band gap", "method": {"name": "G₀W₀ from r²SCAN with the DFT code's correction for the incomplete basis and the self-energy's off-diagonal terms, without phonons or spin–orbit coupling, but for the values that name the coupling", "program": "The DFT code, with the basis correction and the off-diagonal terms from", "known_error": "In our tests on 8 compounds of Zn, G₀W₀ from r²SCAN with the basis correction and the self-energy's diagonal alone missed 4 measured band gaps by 0.3 eV on average (by 11% in the median) and by 0.6 at worst, and was too wide in 3 and too narrow in 1. It lay from 0.13 eV below to 1.20 eV above the 4 measured optical gaps, which excitons can lower, and differed from them by 18% in the median. Spin–orbit coupling was included in those tests. This record also has the off-diagonal terms, which usually narrow the gaps of Zn's oxides. With them and with spin–orbit coupling, in 3 compounds of Zn, G₀W₀ from r²SCAN missed 3 measured band gaps by 0.2 eV on average (by 9% in the median) and by 0.3 at worst, and was too wide in 2 and too narrow in 1."}, "notes": ["For the gap with spin–orbit coupling, each band edge is moved as the coupling moves it in r²SCAN.", "Excitons absorb light below this gap: by some tens of meV in a covalent semiconductor, by up to several tenths of an eV in an oxide, and by 1 to 4 eV where molecular ions or separate groups, such as NO₂⁻ or VO₄³⁻, hold them.", "Coordinates of k are in the reciprocal axes of the conventional cell."], "caution": "Some of these results are doubtful; see the notes after them.", "values": {"band_gap_eV": 4.59, "gap_type": "direct, or nearly so", "valence_top_at": "Γ", "conduction_bottom_at": "Γ", "least_direct_gap_eV": 4.59, "numerical_error_eV": 0.25, "quasiparticle_weight_at_valence_top": 0.79, "quasiparticle_weight_at_conduction_bottom": 0.82, "gap_between_the_same_states_in_r²SCAN_eV": 3.18, "gap_between_the_same_states_with_bare_exchange_eV": 11.8, "band_gap_with_spin_orbit_eV": 4.59, "least_direct_gap_with_spin_orbit_eV": 4.59}, "structure": {"cell": {"a": 5.343, "b": 5.098, "c": 6.342, "beta": 90.25}, "sites": [["Zn", "2a", 0.0787, 0, 0.3721], ["Zn", "2a", 0.4106, 0.5009, 0.8788], ["Ge", "2a", 0.4245, 0.503, 0.3704], ["Si", "2a", 0.0742, -0.0011, 0.8786], ["N", "2a", 0.0573, 0.3423, 0.9035], ["N", "2a", 0.091, 0.4007, 0.3482], ["N", "2a", 0.3864, 0.8991, 0.8603], ["N", "2a", 0.4361, 0.8653, 0.3879]], "relaxed_in": "r²SCAN", "starting_structure": "a calculated one from the Materials Project"}, "ground_state": {"method": "r²SCAN", "program": "dft", "energy_above_hull_meV_per_atom": 6, "band_gap_eV": 3.18, "magnetic_order": "none"}, "notes_on_the_results": {"notes": ["Other k-points, in another valley or along a flat band, lie so near an edge in energy that whether the gap is direct is too close to tell. Taken at face value, the valence band is 0.04 eV lower at a point near k = (0.3, 0, −0.5) than at Γ.", "On 32 k-points, with the screening and the empty bands cut off at 100 eV, G₀W₀'s gap is an unconverged 4.37 eV between the two states that form the edges with the basis correction, but before the bands mix. Extrapolating the mesh, from 16 and 32 points, changes that by −0.01 eV. The DFT code's own correction for the incomplete basis, taken from two further runs on that finer mesh, one without it and one with it and with the program's own choice of bands and screening cutoff, changes it by +0.29 eV. The self-energy's off-diagonal terms, which let the bands mix, are from one more run on that mesh, and change the gap by −0.07 eV. The numerical error is about ±0.25 eV, mostly from the basis. The basis's share of that error isn't measured for this crystal, but is taken as 40% of the correction, and at least 0.25 eV. That of the mixing isn't estimated, and is left out.", "Where r²SCAN mixes Zn's filled 3d levels into the valence top, the off-diagonal terms can undo part of that and raise the top, though no second code has checked by how much.", "The weights Z, the gaps between the same states and any remark on the bands' order are for the states before they mix.", "The compact d levels of Zn converge very slowly with the basis in GW, so where they form a band edge, the gap rests on the DFT code's correction for that basis, and may be off by a few tenths of an eV. Its accuracy isn't established for Zn, where the error may be larger.", "Spin–orbit coupling changes r²SCAN's gap by under 0.02 eV.", "The quasiparticle equation is linearised, but for the off-diagonal terms' effect, which is the difference between its roots with and without them. The weights Z are from the runs without the basis correction.", "The DFT code gives the quasiparticle levels and their correction for the basis, and our own scripts extrapolate them in k-points and interpolate them onto a denser mesh of k-points."]}, "run_times": {"this_property": ["G₀W₀@r²SCAN quasiparticle energies with their ground state (16 atoms, 16 k-points, 454 bands, 100 eV screening cutoff): 47 s on 4 vCPUs (AMD EPYC).", "G₀W₀@r²SCAN quasiparticle energies with their ground state (16 atoms, 32 k-points, 454 bands, 100 eV screening cutoff): 24 s on 16 vCPUs (AMD EPYC).", "r²SCAN single point with band energies (16 atoms, 54 k-points, bands at 10 k-points): 6 s on 16 vCPUs (AMD EPYC).", "G₀W₀@r²SCAN quasiparticle energies without the basis correction, with their ground state (16 atoms, 32 k-points, 454 bands, 100 eV screening cutoff): 3.5 min on 4 vCPUs (Intel Xeon).", "G₀W₀@r²SCAN quasiparticle energies with the basis correction, with their ground state (16 atoms, 32 k-points, 307 bands, 101 eV screening cutoff): 2.8 min on 4 vCPUs (Intel Xeon).", "G₀W₀@r²SCAN quasiparticle energies with the basis correction and off-diagonal terms, with their ground state (16 atoms, 32 k-points, 307 bands, 101 eV screening cutoff): 1.8 min on 4 vCPUs (Intel Xeon).", "r²SCAN+SOC single point with band energies (16 atoms, 54 k-points, with a search for the band edges over many further k-points): 15 s on 16 vCPUs (AMD EPYC).", "Together these used 47 vCPU-minutes."]}}